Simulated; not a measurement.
{"formula": "LaIr2Ga3", "space_group": "Cmcm", "property": "relaxed structure and formation energy", "method": {"name": "r²SCAN", "program": "our DFT code", "known_error": "On alloys and other crystals with few anions or none in our tests, it missed measured formation enthalpies by 0.05 eV per atom and volumes by 1.5% on average. Its competing phases and elements may have used any of our builds. Put on one zero, their energies agreed within 0.13 meV per atom in nine of ten, but about one magnetic run in fifty ended in another state."}, "notes": ["A learned potential took the relaxation's first steps, and DFT finished it. No distortion of lower symmetry was looked for, except any that an order of spins or orbitals brings, so the crystal may be unstable against one.", "The values with spin–orbit coupling rest on a further run, with no atom moved. All the others leave it out. In our tests on six compounds, our DFT code and VASP differed by 0.01 eV per atom on average in the coupling's effect on the formation energy.", "The hull is built from a list of measured and predicted phases of these elements, in the same method. Most of those were relaxed by a learned potential and then loosely by DFT, which in a few left the potential's cell as it was.", "In our tests the cohesive energies of 22 transition metals missed by 0.4 eV per atom on average, and a compound carries its elements' errors in proportion.", "The states at the Fermi level are averaged over about 0.1 eV.", "A label such as Ga1 counts that element's sites, in the structure's order.", "The formation energy is relative to double hcp La, fcc Ir and α-Ga.", "Our list of phases has no other structure of this formula, so none was compared."], "values": {"formation_energy_eV_per_atom": -0.747, "energy_above_hull_meV_per_atom": 30, "cohesive_energy_eV_per_atom": 5.2, "band_gap_eV": 0.0, "states_at_fermi_level_per_eV_per_atom": 0.43, "unenhanced_sommerfeld_coefficient_mJ_per_K2_per_mol_of_atoms": 1.02, "density_g_per_cm3": 11.09, "volume_Å3_per_atom": 18.28, "magnetic_order": "none", "formation_energy_with_spin_orbit_eV_per_atom": -0.734, "band_gap_with_spin_orbit_eV": 0.0, "states_at_fermi_level_with_spin_orbit_per_eV_per_atom": 0.43, "dimensions_of_bonding": 3, "is_polar": false, "nearest_neighbours_Å": {"Ir–Ga": 2.49, "La–Ga": 3.12}, "neighbours": {"La": "11 Ga at 3.12 to 3.69 Å, 8 Ir (4 at 3.39 and 4 at 3.71 Å) and 2 La at 3.73 Å", "Ir": "6 Ga (2 at 2.49, 2 at 2.53 and 2 at 2.66 Å), 2 Ir at 2.83 Å and 2 La at 3.39 Å", "Ga1": "4 Ir at 2.53 Å, 4 Ga (2 at 2.54 and 2 at 2.93 Å) and 1 La at 3.12 Å", "Ga2": "4 Ir (2 at 2.49 and 2 at 2.66 Å), 1 Ga at 2.54 Å and 4 La (1 at 3.32, 2 at 3.36 and 1 at 3.42 Å) [2 more Ga at 3.21 Å]"}, "lowest_mixture_of_other_formulas": [{"formula": "La2Ir3Ga5", "space_group": "Ibam", "share_of_atoms": 0.625, "formation_energy_eV_per_atom": -0.831, "structure_is_from": "Alexandria"}, {"formula": "LaIr2Ga2", "space_group": "P4/nmm", "share_of_atoms": 0.208, "formation_energy_eV_per_atom": -0.823, "structure_is_from": "OQMD"}, {"formula": "Ir3Ga5", "space_group": "P-4n2", "share_of_atoms": 0.167, "formation_energy_eV_per_atom": -0.517, "structure_is_from": "the Materials Project"}], "energy_above_that_mixture_meV_per_atom": 30}, "structure": {"cell": {"a": 9.779, "b": 7.917, "c": 5.666}, "sites": [["La", "4c", 0, 0.1537, 0.25], ["Ir", "8e", 0.2889, 0, 0], ["Ga", "4c", 0, 0.5473, 0.25], ["Ga", "8g", 0.177, 0.7818, 0.25]], "relaxed_in": "r²SCAN", "before_relaxation": {"source": "a calculated one from the Alexandria database", "space_group": "Cmcm", "cell": {"a": 9.744, "b": 8.038, "c": 5.712}, "sites": [["La", "4c", 0, 0.1507, 0.25], ["Ir", "8e", 0.2856, 0, 0], ["Ga", "4c", 0, 0.5381, 0.25], ["Ga", "8g", 0.1732, 0.7812, 0.25]]}}, "notes_on_the_results": {"notes": ["The relaxed crystal is itself among the listed phases, one from Alexandria.", "No lower state came from starting with parallel spins."]}, "run_times": {"relaxation_and_ground_state": ["The learned potential PET-MAD, first guess at the structure, which DFT may not use (12 atoms): 16 s on 4 vCPUs (Intel Xeon).", "Our DFT code, r²SCAN single point, 5 runs (12 atoms): from 10 s (150 k-points, light settings) to 54 s (150 k-points, spin-polarised, light settings) on 4 vCPUs, summing to 2.5 min.", "Our DFT code, r²SCAN relaxation (12 atoms, 180 k-points, 6 steps): 32 s on 4 vCPUs (Intel Xeon 6975P-C).", "Our DFT code, r²SCAN relaxation (12 atoms, 420 k-points, 4 steps): 4 s on one H100 GPU.", "Our DFT code, r²SCAN single point with band energies (12 atoms, 200 k-points, bands at 197 k-points): 40 s on 4 vCPUs (Intel Xeon Gold 6455B).", "Our DFT code, r²SCAN single point with density of states (12 atoms, 105 k-points, 840-point k-mesh for the density of states): 16 s on 16 vCPUs (Intel Xeon).", "Our DFT code, r²SCAN+SOC single point with density of states (12 atoms, 105 k-points, 840-point k-mesh for the density of states): 44 s on 16 vCPUs (AMD EPYC).", "Together these used 32 vCPU-minutes and 4 s of an H100."]}}